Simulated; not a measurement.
{"material": "amorphous SiO₂/largely crystalline HfO₂ with an oxide layer of 75% Ti and 25% Sn", "family": "dipole layers between amorphous silica and largely crystalline hafnia", "design": {"dopant": "Sn", "codopant": "Ti", "share": 75}, "added_cations_1e14_per_cm2": {"Sn": 1.81, "Ti": 5.44}, "method": "Learned potentials made this structure. NEP89 quenched the two films, and PET-MAD relaxed them, and then, with every mass set to 25 u, melted the middle of the stack at 5000 K, held it at 3200 K for 4.5 ps, cooled it to 1400 K in 9 ps and then to 100 K, and relaxed it. r²SCAN at 500 eV (PAW, Γ point, dipole correction) then relaxed it for up to 12 steps, towards 0.12 eV/Å. Atoms tagged 0 stayed where the potentials put them, and those tagged 2 moved as one body. The undoped stacks' and crystalline oxides' values were calculated beforehand in the DFT code, with the same PAW files. A threshold shift is the vacuum step of a blank, which is the same stack with a layer of HfO₂, less this stack's.", "check_against_measurements": "This method missed its check: for six elements, differences between mean shifts were 0.32 V off, where 0.25 was allowed and predicting no change gives 0.44. That supports a large change's direction, and not its size. The other quantities are unchecked. No measured shift was compared for Sn. Measured with Ti alone, in other stacks: about +0.25 V for 1 nm of its oxide (Maeng et al., Applied Physics Letters 96, 082905, 2010).", "limits": "There is no silicon channel, gate metal or fixed charge, and the layer was put at the interface by hand. The potentials have no explicit long-range electrostatics. PET-MAD's energies favour large dipoles more than r²SCAN's do, so it probably exaggerates differences between layers. The slab's free faces can set its gap. The melt's height is fixed by an assumed volume for each oxide, which the added thickness mostly repeats.", "note": "This is one small glass. Its step scatters from glass to glass by 0.6 to 1.2 V, depending on the layer, so only the mean of many is a prediction. A state's shares are as the DFT code divides it among the atoms, and another division would give other shares.", "zero_of_the_shifts": "The blank only adds HfO₂ to HfO₂, which should shift nothing, yet its vacuum step lies 0.26 ± 0.05 V from that of the stack with no layer, for an unknown cause. So the zero of these shifts is unsure by about that much, and those from the blank were mostly more negative than the measured ones. This layer's mean shift is negative from the blank and positive from the stack with no layer, so the calculation doesn't show which way it moves a threshold.", "threshold_shift_of_all_cells_V": {"mean": -0.15, "standard_error": 0.065, "cells": 123, "mean_from_the_stack_with_no_layer": 0.126}, "r2SCAN": {"vacuum_step_hafnia_less_silica_eV": -1.954, "slab_gap_eV": 3.437, "highest_filled_state_shares": {"Si": 0.02, "O": 0.96, "Hf": 0.01, "Ti": 0.0, "Sn": 0.0}, "lowest_empty_state_shares": {"Si": 0.01, "O": 0.19, "Hf": 0.03, "Ti": 0.78, "Sn": 0.0}, "threshold_shift_V": 0.17, "largest_force_left_eV_per_angstrom": 0.064, "dopants": {"Sn": {"effective_coordination_number": 4.81, "oxygen_bond_angstrom": 2.01, "share_of_its_oxygens_on_Si": 0.55, "share_of_its_oxygens_on_Hf": 0.55}, "Ti": {"effective_coordination_number": 4.03, "oxygen_bond_angstrom": 1.85, "share_of_its_oxygens_on_Si": 0.54, "share_of_its_oxygens_on_Hf": 0.46}}, "Si_O_Si_bridges": 37, "oxygens_on_one_Si": 22, "O_O_bonds": 0}, "structure_from_the_learned_potentials": {"cell_angstrom": [10.5, 10.5, 29.0], "elements": "Si Si Si O O Si O Si O O O O O Si O Si O Si O O O Si O O Si O O O O O Si Si Si O Si Si O Si O O O O Si O Si O O O O O Si Si O O O Si Si O O O Si O O Si O O O O O O O O O O Hf O Hf Hf Hf O O Hf O O O O O O Hf Hf O Hf Hf O O Hf Hf O O Hf Hf Hf O O O Hf O Hf O Hf Hf O O O O O Hf O O Hf O O O O O O O O O O Hf O O O O O Hf O O Hf O O O Hf O Ti O O Ti O Ti O Sn O O O O Ti Ti O Ti O O O O O O Sn", "tags": "011111111000010101011101111100100011001111100111110000000001000010010111211122221121122112212122121221212111221211121122111121211211222121222221111111111111111111111111", "positions_angstrom": [[6.223, 4.49, 6.498], [5.957, 4.284, 9.559], [8.324, 2.674, 10.63], [3.645, 2.61, 12.377], [4.326, 9.15, 15.621], [1.947, 7.009, 12.192], [1.175, 4.86, 9.201], [9.777, 8.258, 12.505], [0.401, 7.028, 12.779], [4.187, 0.811, 5.847], [7.568, 8.087, 5.949], [6.368, 3.982, 8.025], [7.666, 4.291, 5.75], [3.457, 7.938, 16.325], [9.73, 7.758, 7.43], [2.344, 2.225, 16.71], [4.166, 2.169, 8.041], [6.888, 8.68, 11.872], [9.373, 4.705, 7.684], [7.078, 9.974, 10.882], [1.579, 0.183, 13.561], [2.629, 9.883, 12.631], [4.89, 8.663, 6.302], [3.478, 2.425, 15.55], [8.458, 5.677, 15.216], [6.438, 5.781, 9.889], [9.68, 6.708, 15.144], [5.722, 7.901, 11.049], [3.679, 10.112, 8.14], [10.27, 10.38, 7.157], [7.435, 0.034, 9.384], [9.988, 9.17, 8.171], [6.169, 7.696, 6.758], [6.127, 0.39, 8.322], [5.629, 7.139, 9.618], [4.59, 1.367, 11.959], [9.416, 6.224, 5.4], [9.2, 7.764, 5.895], [9.572, 3.523, 10.02], [2.739, 5.616, 11.943], [2.681, 8.503, 17.694], [8.288, 7.827, 12.046], [1.249, 8.945, 10.352], [8.571, 9.499, 8.848], [10.389, 3.931, 8.696], [4.082, 6.856, 9.2], [8.257, 1.393, 9.648], [6.863, 3.362, 10.508], [1.806, 7.421, 10.59], [9.244, 4.212, 15.039], [9.216, 4.729, 6.054], [3.746, 9.859, 6.52], [6.428, 7.874, 8.381], [5.076, 3.48, 5.892], [2.205, 9.547, 5.98], [0.645, 10.102, 5.824], [0.906, 2.618, 6.155], [0.977, 9.071, 8.791], [0.717, 1.18, 5.352], [4.373, 4.12, 9.88], [3.995, 2.358, 6.421], [5.842, 6.102, 6.459], [2.51, 2.918, 6.029], [4.596, 0.791, 8.803], [4.522, 1.034, 10.375], [0.59, 2.769, 7.775], [10.373, 3.712, 5.478], [2.23, 10.016, 11.034], [10.183, 8.895, 5.129], [1.54, 4.692, 14.04], [4.079, 0.044, 12.764], [2.704, 8.264, 12.894], [9.755, 4.622, 22.049], [4.65, 3.124, 19.457], [8.133, 4.786, 18.452], [2.784, 5.925, 18.35], [1.006, 0.487, 22.342], [6.255, 8.395, 23.439], [2.751, 3.148, 23.441], [6.255, 9.869, 22.05], [7.857, 3.16, 19.694], [9.756, 2.082, 19.666], [6.254, 1.896, 21.856], [1.066, 3.207, 19.945], [4.632, 8.4, 19.597], [4.503, 1.852, 23.814], [1.005, 1.857, 23.814], [4.44, 0.788, 20.244], [6.219, 1.802, 19.781], [9.754, 3.15, 23.441], [2.756, 9.872, 22.055], [9.778, 7.421, 19.723], [6.252, 3.147, 23.441], [4.71, 6.814, 16.474], [1.005, 7.105, 23.815], [9.758, 8.4, 23.443], [8.079, 9.972, 18.192], [2.755, 1.899, 21.856], [7.208, 9.194, 16.528], [4.504, 0.485, 22.341], [4.502, 5.733, 22.334], [6.085, 2.304, 16.321], [6.258, 7.145, 21.852], [4.403, 5.935, 20.281], [8.0, 1.852, 23.812], [1.006, 9.871, 18.184], [6.662, 3.254, 14.573], [2.756, 1.954, 19.693], [8.006, 7.102, 23.808], [1.004, 5.738, 22.338], [6.185, 7.248, 19.836], [1.001, 4.299, 23.868], [9.905, 3.479, 18.069], [7.831, 2.935, 16.948], [6.235, 5.64, 18.623], [4.503, 4.293, 23.862], [1.003, 4.787, 18.576], [0.97, 6.043, 20.218], [9.761, 1.901, 21.857], [2.755, 8.397, 23.441], [5.219, 4.102, 16.745], [7.625, 5.559, 16.614], [9.71, 0.804, 18.094], [8.004, 0.636, 20.131], [8.003, 4.294, 23.863], [8.12, 6.009, 20.226], [9.757, 9.872, 22.054], [6.366, 0.787, 14.994], [1.016, 5.062, 16.58], [6.254, 4.619, 22.049], [2.876, 7.472, 19.699], [0.677, 9.895, 16.149], [4.506, 7.1, 23.808], [2.753, 7.149, 21.854], [9.765, 7.151, 21.855], [0.892, 2.203, 15.991], [8.003, 5.734, 22.336], [1.13, 8.532, 19.775], [2.751, 4.621, 22.052], [8.004, 0.483, 22.341], [4.507, 9.542, 23.866], [8.003, 9.544, 23.867], [1.007, 9.547, 23.871], [3.208, 3.733, 13.924], [6.461, 9.021, 13.4], [5.733, 5.563, 15.51], [9.737, 9.29, 13.744], [9.763, 8.791, 18.163], [6.075, 9.486, 15.141], [2.601, 3.365, 17.905], [0.934, 6.029, 15.159], [2.478, 0.961, 17.785], [4.414, 4.818, 18.466], [4.53, 5.098, 14.276], [2.287, 7.261, 15.42], [7.129, 6.056, 14.342], [9.11, 1.415, 14.879], [9.537, 2.802, 16.116], [0.11, 0.108, 14.681], [8.574, 2.412, 12.211], [7.419, 1.969, 13.604], [9.782, 5.994, 18.336], [6.373, 0.984, 17.935], [1.067, 0.677, 20.032], [7.739, 8.481, 19.513], [6.103, 1.573, 12.452], [10.366, 9.023, 11.186], [2.903, 5.429, 9.92]]}, "structure_after_r2SCAN": {"cell_angstrom": [10.5, 10.5, 29.0], "elements": "Si Si Si O O Si O Si O O O O O Si O Si O Si O O O Si O O Si O O O O O Si Si Si O Si Si O Si O O O O Si O Si O O O O O Si Si O O O Si Si O O O Si O O Si O O O O O O O O O O Hf O Hf Hf Hf O O Hf O O O O O O Hf Hf O Hf Hf O O Hf Hf O O Hf Hf Hf O O O Hf O Hf O Hf Hf O O O O O Hf O O Hf O O O O O O O O O O Hf O O O O O Hf O O Hf O O O Hf O Ti O O Ti O Ti O Sn O O O O Ti Ti O Ti O O O O O O Sn", "tags": "011111111000010101011101111100100011001111100111110000000001000010010111211122221121122112212122121221212111221211121122111121211211222121222221111111111111111111111111", "positions_angstrom": [[6.223, 4.49, 6.498], [5.951, 4.286, 9.557], [8.308, 2.666, 10.623], [3.478, 2.519, 12.3], [4.013, 9.025, 15.474], [1.851, 6.962, 12.191], [1.167, 4.862, 9.198], [9.655, 8.193, 12.429], [0.293, 6.983, 12.744], [4.187, 0.811, 5.847], [7.568, 8.087, 5.949], [6.368, 3.982, 8.025], [7.666, 4.291, 5.75], [3.17, 7.812, 16.2], [9.73, 7.758, 7.43], [2.047, 2.055, 16.567], [4.166, 2.169, 8.041], [6.791, 8.612, 11.809], [9.373, 4.705, 7.684], [7.028, 9.915, 10.853], [1.456, 0.106, 13.592], [2.524, 9.822, 12.668], [4.89, 8.663, 6.302], [3.177, 2.312, 15.415], [8.158, 5.582, 15.081], [6.421, 5.788, 9.872], [9.386, 6.6, 14.981], [5.592, 7.875, 11.006], [3.679, 10.112, 8.14], [10.27, 10.38, 7.157], [7.421, 0.014, 9.379], [9.988, 9.17, 8.171], [6.169, 7.696, 6.758], [6.127, 0.39, 8.322], [5.583, 7.119, 9.571], [4.458, 1.292, 11.932], [9.416, 6.224, 5.4], [9.2, 7.764, 5.895], [9.575, 3.494, 10.019], [2.624, 5.548, 11.957], [2.385, 8.344, 17.574], [8.175, 7.733, 11.969], [1.201, 8.907, 10.35], [8.571, 9.499, 8.848], [10.389, 3.931, 8.696], [4.048, 6.804, 9.125], [8.233, 1.368, 9.675], [6.864, 3.377, 10.504], [1.778, 7.386, 10.59], [8.921, 4.102, 14.902], [9.216, 4.729, 6.054], [3.746, 9.859, 6.52], [6.428, 7.874, 8.381], [5.076, 3.48, 5.892], [2.205, 9.547, 5.98], [0.645, 10.102, 5.824], [0.906, 2.618, 6.155], [0.977, 9.071, 8.791], [0.717, 1.18, 5.352], [4.369, 4.11, 9.909], [3.995, 2.358, 6.421], [5.842, 6.102, 6.459], [2.51, 2.918, 6.029], [4.596, 0.791, 8.803], [4.415, 0.947, 10.365], [0.59, 2.769, 7.775], [10.373, 3.712, 5.478], [2.136, 9.984, 11.078], [10.183, 8.895, 5.129], [1.23, 4.53, 13.92], [3.977, -0.007, 12.799], [2.607, 8.204, 12.913], [9.426, 4.387, 21.912], [4.322, 2.921, 19.311], [7.811, 4.59, 18.311], [2.463, 5.734, 18.204], [0.677, 0.252, 22.206], [5.926, 8.161, 23.302], [2.422, 2.914, 23.305], [5.926, 9.635, 21.913], [7.543, 2.949, 19.558], [9.43, 1.878, 19.533], [5.925, 1.662, 21.72], [0.75, 2.999, 19.819], [4.302, 8.183, 19.51], [4.174, 1.618, 23.678], [0.676, 1.623, 23.678], [4.114, 0.584, 20.107], [5.892, 1.599, 19.643], [9.426, 2.916, 23.305], [2.427, 9.637, 21.919], [9.445, 7.221, 19.592], [5.923, 2.913, 23.304], [4.426, 6.715, 16.407], [0.676, 6.871, 23.678], [9.429, 8.165, 23.307], [7.765, 9.779, 18.066], [2.426, 1.665, 21.719], [6.89, 9.044, 16.4], [4.176, 0.251, 22.204], [4.173, 5.499, 22.198], [5.792, 2.181, 16.178], [5.929, 6.911, 21.716], [4.072, 5.706, 20.14], [7.672, 1.618, 23.676], [0.7, 9.669, 18.069], [6.397, 3.149, 14.469], [2.436, 1.747, 19.556], [7.677, 6.868, 23.671], [0.675, 5.504, 22.202], [5.865, 7.036, 19.703], [0.672, 4.065, 23.731], [9.601, 3.287, 17.954], [7.533, 2.836, 16.826], [5.914, 5.418, 18.501], [4.174, 4.059, 23.726], [0.686, 4.594, 18.447], [0.652, 5.828, 20.091], [9.432, 1.667, 21.721], [2.426, 8.163, 23.305], [4.909, 3.965, 16.616], [7.346, 5.457, 16.493], [9.375, 0.619, 17.968], [7.66, 0.412, 19.994], [7.674, 4.06, 23.727], [7.788, 5.795, 20.1], [9.428, 9.637, 21.918], [6.104, 0.68, 14.878], [0.64, 4.889, 16.445], [5.925, 4.384, 21.913], [2.551, 7.26, 19.574], [0.381, 9.723, 16.047], [4.177, 6.866, 23.671], [2.424, 6.914, 21.718], [9.436, 6.917, 21.719], [0.591, 2.009, 15.855], [7.674, 5.499, 22.2], [0.805, 8.312, 19.647], [2.423, 4.387, 21.916], [7.676, 0.249, 22.205], [4.178, 9.308, 23.73], [7.674, 9.309, 23.73], [0.678, 9.313, 23.735], [2.939, 3.658, 13.793], [6.333, 8.925, 13.332], [5.448, 5.478, 15.427], [9.559, 9.268, 13.628], [9.449, 8.608, 18.05], [5.785, 9.391, 15.011], [2.279, 3.188, 17.77], [0.632, 5.878, 15.023], [2.163, 0.785, 17.639], [4.086, 4.619, 18.326], [4.236, 5.013, 14.219], [2.015, 7.078, 15.313], [6.818, 5.961, 14.229], [8.832, 1.309, 14.814], [9.25, 2.71, 15.999], [-0.088, 0.054, 14.616], [8.504, 2.374, 12.212], [7.265, 1.911, 13.519], [9.458, 5.8, 18.219], [6.076, 0.854, 17.781], [0.751, 0.458, 19.895], [7.414, 8.259, 19.362], [5.99, 1.517, 12.338], [10.282, 8.937, 11.123], [2.89, 5.407, 9.924]]}, "run_times": ["melt and quench of 2 cells with the learned potential PET-MAD, 64 runs (168 atoms): 2,200 to 5,316 s each on 4 vCPUs (AMD EPYC, Intel Xeon).", "r²SCAN relaxation, 128 runs (168 atoms): 105 to 1,274 s each on 16 vCPUs (AMD EPYC, Intel Xeon).", "HSE06 single point, 4 runs (168 atoms): 670 to 1,073 s each on 16 vCPUs (AMD EPYC, Intel Xeon)."]}